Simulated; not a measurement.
{"title": "Zn dissolved in Re", "series": ["Guests in Re, on the host's site", "Zn in elemental metals, on the host's site"], "method": "Plane-wave PAW DFT in our DFT code, in a neutral periodic cell of the ideal crystal, of fixed size, at 0 K, with no zero-point energy or spin–orbit coupling. The learned potential PET-OMat-S 1.0 proposed starting structures, and gives none of the values. r²SCAN relaxed them with quicker settings: a 2×2×2 k-mesh, a smearing of 0.2 eV, coarser grids, larger cores for a host's late metals, and plane waves that fade out around 390 eV. r²SCAN's energies are single points at those structures, on a 6×6×5 mesh (interpolated from a coarser one) with that cutoff at 450 eV and a search for lower electronic and magnetic states, and are extrapolated from a smearing of 0.1 eV to none. PBEsol, RPBE and optB86b-vdW gave single points on the coarse mesh, with spin only where r²SCAN has moments and with those structures stretched to each one's own lattice, and take r²SCAN's correction for the mesh.", "definitions": "A solution energy is that of putting one guest atom in the crystal, and is positive where that costs energy. The guest comes from hexagonal close-packed Zn. A removed host atom joins the host. A relaxation volume is by how much the defect would swell the crystal at a fixed shape (which the bulk modulus also assumes), from the cell's pressure. The strain energy is roughly what that swelling would take off the solution energy, and hasn't been taken off. A route's highest saddle includes the making of any vacancy, and so is its activation energy in equilibrium, along its easiest direction. Routes and sites that aren't listed aren't compared, and may be lower.", "known_errors": "These solution energies haven't been checked against measurements. In metals, solutes' activation energies by vacancies were on average 6% off the measured ones, and their differences 74%. That misses our mark for the differences. In tests, a final mesh 1.6 times as dense moved 9 solution energies by 0.03 eV on average (0.9% of their size, and 0.06 eV at most). Cells of twice the size moved 15 solution energies by 0.05 eV on average (1.4% of their size, and 0.19 eV at most). VASP in our DFT code's place moved 9 solution energies by 0.01 eV on average (0.3% of their size, and 0.03 eV at most).", "host": {"name": "Re", "structure": "hexagonal close-packed", "space_group": "P6_3/mmc (194)", "r²SCAN lattice constants, Å": [2.759, 2.759, 4.46], "r²SCAN bulk modulus, GPa": 387, "supercell": "96 sites, at least 11.04 Å from their images"}, "sites": {"on the Re site": {"solution energy, eV": {"r²SCAN": 0.66, "PBEsol": 0.8, "RPBE": 0.81, "optB86b-vdW": 0.81}, "agreement": "r²SCAN, PBEsol, RPBE and optB86b-vdW put it from 0.66 to 0.81 eV, a spread of 23% of r²SCAN's value.", "in r²SCAN": {"guest's nearest atoms' distances, Å": {"Re": [2.74, 2.74, 2.74, 2.74, 2.74, 2.74, 2.75, 2.75, 2.75, 2.75, 2.75, 2.76]}, "guest's Bader charge, e": 0.11, "guest's Bader volume, Å³": 11.1, "guest's moment, μB": 0.0, "relaxation volume, Å³": -1.2, "those distances in the perfect crystal, Å": {"Re": [2.74, 2.74, 2.74, 2.74, 2.74, 2.74, 2.76, 2.76, 2.76, 2.76, 2.76, 2.76]}, "guest's distance from the site, Å": 0.0, "largest move of a host atom, Å": 0.1, "strain energy of the fixed cell, eV": 0.0, "atoms around the guest (x y z from it, Å)": "Re 0.00 1.58 -2.24; Re -1.37 -0.79 2.24; Re 0.00 1.58 2.24; Re -1.37 -0.79 -2.24; Re 1.37 -0.79 -2.24; Re 1.37 -0.79 2.24; Re -2.75 -0.02 0.00; Re -1.36 2.40 0.00; Re -1.40 -2.37 0.00; Re 1.36 2.40 0.00; Re 1.40 -2.38 0.00; Re 2.76 -0.02 0.00"}}}, "compared": {"each route's highest saddle over the guest on its lowest site, eV": {"by vacancies": {"r²SCAN": 4.88, "PBEsol": 5.12, "RPBE": 4.65, "optB86b-vdW": 4.91}}}, "run_times": ["r²SCAN relaxation of the perfect supercell, in our DFT code (96 atoms): 49 s on 16 vCPUs (AMD EPYC).", "r²SCAN single points at the full cutoff, on the fine mesh with a search for lower electronic states, and on the coarse mesh, in our DFT code (96 atoms): 520 s on 16 vCPUs (AMD EPYC).", "single points in PBEsol, RPBE, optB86b-vdW, in our DFT code (96 atoms): 114 s on 8 vCPUs (AMD EPYC).", "relaxations of a reference crystal or molecule in each functional, in our DFT code, 4 runs (2 atoms): 7 to 14 s each on 8 vCPUs (AMD EPYC).", "a search for single sites' forms with the learned potential PET-OMat-S 1.0, which only proposes structures (96 atoms): 65 s on 4 vCPUs (AMD EPYC).", "r²SCAN relaxations of one site, in our DFT code (96 atoms): 174 s on 8 vCPUs (Intel Xeon Platinum 8375C).", "r²SCAN single points at the full cutoff, on the fine mesh with a search for lower electronic states, and on the coarse mesh, in our DFT code (96 atoms): 31 s on one H100.", "single points in PBEsol, RPBE, optB86b-vdW, in our DFT code (96 atoms): 14 s on one H100."]}